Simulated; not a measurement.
{"formula": "Mg5IrAg", "space_group": "P4/mmm", "property": "electric field gradients and quadrupole couplings", "method": {"name": "r²SCAN", "program": "our DFT code", "known_error": "In our tests on 74 crystals, 83 quadrupole couplings of various elements lay typically 10% from the measured ones, and within 25% four times in five, though small ones can be far off."}, "notes": ["The gradients are for atoms at rest. Vzz is the tensor's principal value of largest size. A coupling is the size of eQVzz/h, for the isotope's tabulated quadrupole moment Q (Stone, IAEA, INDC(NDS)-0833, 2021). A site's number counts its element's sites in the structure's order. The gradients are calculated with harder PAW data than usual, which can change the gradients at elements other than Ir by about a tenth.", "Spin–orbit coupling is left out, which can move the gradients at and beside Ir. In our tests it moved some heavy elements' by next to nothing, and Bi's in Bi₂Se₃ by over half.", "The gradient at Ir is less sure than the known error says. In our repeats of gradients over 0.3 × 10²¹ V/m² that passed our other checks, our DFT code's and VASP's sizes differed by over a quarter at 17 of 48 sites of Ni and 12 of 44 of Ir, against 4% of all others."], "caution": "Some of these results are doubtful; see the notes after them.", "values": {"sites": {"Mg1": {"Vzz_1e21_V_per_m2": -1.12, "asymmetry": 0.0, "isotope": "25Mg", "quadrupole_coupling_size_MHz": 5.37, "highest_NQR_line_MHz": 1.61}, "Mg2": {"Vzz_1e21_V_per_m2": 1.91, "asymmetry": 0.98, "isotope": "25Mg", "quadrupole_coupling_size_MHz": 9.2, "highest_NQR_line_MHz": 2.44}, "Ag": {"Vzz_1e21_V_per_m2": 8.43, "asymmetry": 0.0}}}, "structure": {"cell": {"a": 4.601, "c": 6.467}, "sites": [["Mg", "1a", 0, 0, 0], ["Mg", "4i", 0, 0.5, 0.2851], ["Ir", "1b", 0, 0, 0.5], ["Ag", "1c", 0.5, 0.5, 0]], "relaxed_in": "r²SCAN", "starting_structure": "a calculated one from the Alexandria database"}, "ground_state": {"method": "r²SCAN", "program": "our DFT code", "energy_above_hull_meV_per_atom": 63, "magnetic_order": "none"}, "notes_on_the_results": {"notes": ["By Löwdin's projections, Ir's d orbitals hold 8.89 electrons, and dxy + dx²−y² − (dxz + dyz)/2 − dz² is +0.12, with z along the axis of Vzz. These counts move charge from anions to cations, so they compare only between sites with like neighbours, and to about 0.03 electron. A positive imbalance makes Vzz more positive, but uneven p orbitals, which aren't counted, often outweigh it.", "At Mg1, Mg2 and Ag, a coarser mesh of k-points may change the gradient by up to a quarter, or by 0.04 × 10²¹ V/m² where it is small.", "Where the asymmetry is near 1, Vzz's sign and axis say little."]}, "run_times": {"this_property": ["Our DFT code, r²SCAN single point with electric field gradients (7 atoms, 2,916 k-points, 800 eV cutoff): 28 s on 16 vCPUs (AMD EPYC).", "Our DFT code, r²SCAN single point with electric field gradients (7 atoms, 1,372 k-points, 800 eV cutoff): 49 s on 4 vCPUs (AMD EPYC).", "Our DFT code, r²SCAN single point (7 atoms, 640 k-points): 17 s on 4 vCPUs (AMD EPYC).", "Together these used 12 vCPU-minutes."]}}